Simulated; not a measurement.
{"formula": "La8ZnAl2", "space_group": "Immm", "property": "optical response and colour of a metal", "method": {"name": "r²SCAN", "program": "dft", "known_error": "In our tests on 21 metals, its reflectance near 633 nm missed the measured one by 4 percentage points in the median, but by 19 to 28 in copper, TiN and AuAl₂, and in an earlier test by 38 in VN."}, "notes": ["The spectrum is that of independent particles, without local fields or spin–orbit coupling. The free electrons' damping isn't calculated, but taken as 0.1 eV. The transitions between bands are smeared by 0.1 eV, and their lifetimes, which would smooth peaks and dips, are left out.", "A reflectance is a flat surface's at normal incidence, and the colour is that of its mirror reflection in daylight. They and ε are means over polarisations. The film is free-standing and has that mean ε, and the sunlight is AM1.5G. The sphere is far smaller than the wavelength, and a value for a range is a mean over photon energy.", "r²SCAN misplaces the f levels of La, so the transitions from or to them are unreliable.", "The lowest plasmon is taken as the first energy at which ε₁ rises through zero with an ε₂ under 2, or under 5 if that zero is sharp. The strongest peak of energy loss can lie far higher. Over 8 eV ε₁ often grazes zero, so the plasmon can be many eV wide, and another zero could have counted. Its energy hasn't been tested against measurement."], "values": {"unscreened_plasma_energy_of_free_electrons_eV": 2.34, "least_unscreened_plasma_energy_over_polarisations_eV": 2.23, "polarisation_of_plasmon_and_onset": "none, as they are those of the mean ε", "lowest_plasmon_eV": 11.07, "interband_onset_eV": null, "reflectance_percent": {"450 nm": 66, "550 nm": 68, "633 nm": 69, "650 nm": 69}, "permittivity_at_633_nm": {"ε1": -13, "ε2": 24}, "interband_ε2": {"0.5 eV": 96, "0.75 eV": 65, "1 eV": 52, "1.25 eV": 44, "1.5 eV": 40, "2 eV": 23, "3 eV": 9.3, "5 eV": 4.8}, "plasmonic_quality_−ε1/ε2_at_633_nm": 0.54, "colour_CIELAB": {"L*": 86, "a*": -1, "b*": 1, "C*": 2}, "sunlight_absorbed_by_an_opaque_piece_percent": 32, "daylight_through_a_10_nm_film_percent": 20, "width_of_hyperbolic_range_eV": 0.0, "absorption_of_a_small_sphere_in_water_um2_per_um3": {"400 to 700 nm": 15, "700 to 1350 nm": 3.5}, "mean_interband_ε2_from_800_to_2500_nm": 56}, "structure": {"cell": {"a": 5.146, "b": 8.902, "c": 14.924}, "sites": [["La", "4g", 0, 0.3371, 0], ["La", "4i", 0, 0, 0.1431], ["La", "8l", 0, 0.2229, 0.3485], ["Zn", "2b", 0, 0.5, 0.5], ["Al", "4j", 0.5, 0, 0.3007]], "relaxed_in": "r²SCAN", "starting_structure": "a calculated one from the Alexandria database"}, "ground_state": {"method": "r²SCAN", "program": "dft", "energy_above_hull_meV_per_atom": 84, "magnetic_order": "none"}, "notes_on_the_results": {"notes": ["The free electrons' plasma energy is 2.34 eV (2.4 along a, 2.2 along b and 2.4 along c). With the transitions between bands, the lowest plasmon lies at 11.07 eV, where the mean ε₁ rises through zero and ε₂, with the free electrons' part, is 0.45.", "The mean ε₂ of the transitions between bands is already over 1 at 0.3 eV, the lowest energy that is looked at, so no onset is given. A clear window, in which it stays under 1 just above the plasmon, is looked for only where the plasmon lies under 5 eV.", "At 633 nm, depending on the polarisation, it reflects 66% along a, 72% along b and 67% along c, a contrast of 7 points by the unrounded values.", "The absorption of a small sphere of it in water has no strong, clear peak between 0.5 and 5 eV, but rises to 110 μm² per μm³ by 5 eV. The sphere's plasmon needs ε₁ near −3.5 and a small ε₂.", "From 0.39 eV to 0.55 eV, ε₁ is negative for one polarisation and positive for another, and that is the widest of several such stretches. But to count as hyperbolic it has to be larger in size than ε₂ in both, and no such range is 0.05 eV wide. Within that stretch it comes nearest at 0.46 eV, where ε is 2.7 + 97i along a, −15 + 115i along b and −16 + 112i along c."]}, "run_times": {"this_property": ["r²SCAN single point with independent-particle optics (11 atoms, 192 k-points, 96-point k-mesh for the optics, 242 bands, k·p interpolation between the k-points): 2.9 min on 4 vCPUs (AMD EPYC)."]}}